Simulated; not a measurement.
{"formula": "HgAs2Cl6", "space_group": "C2/c", "property": "electric field gradients and quadrupole couplings", "method": {"name": "r²SCAN+rVV10", "program": "dft", "known_error": "These runs use's own PAW data, which differ from the ground state's."}, "notes": ["The gradients are for atoms at rest. Vzz is the tensor's principal value of largest size. A coupling is the size of eQVzz/h, for the isotope's tabulated quadrupole moment Q (Stone, IAEA, INDC(NDS)-0833, 2021). A site's number counts its element's sites in the structure's order.", "Spin–orbit coupling is left out, which can move the gradients at and beside Hg. In our tests it moved some heavy elements' by next to nothing, and Bi's in Bi₂Se₃ by over half.", "We haven't compared a gradient at Hg with measurement, so the known error doesn't cover it."], "caution": "Some of these results are doubtful; see the notes after them.", "structure": {"cell": {"a": 14.173, "b": 13.808, "c": 5.568, "beta": 109.7}, "sites": [["Hg", "4e", 0, 0.0001, 0.25], ["As", "8f", 0.1183, 0.3739, 0.603], ["Cl", "8f", 0.1205, 0.3872, 0.1964], ["Cl", "8f", 0.1009, 0.2173, 0.6036], ["Cl", "8f", 0.2205, 0.1129, 0.2027]], "relaxed_in": "r²SCAN+rVV10", "starting_structure": "a calculated one from the Alexandria database"}, "values": {"sites": {"Hg": {"Vzz_1e21_V_per_m2": -45.4, "asymmetry": 0.0, "Vzz_axis": "along c (towards a neighbouring Hg)", "isotope": "201Hg", "quadrupole_coupling_size_MHz": 425, "highest_NQR_line_MHz": 212}, "As": {"Vzz_1e21_V_per_m2": -17.1, "asymmetry": 0.18, "isotope": "75As", "quadrupole_coupling_size_MHz": 129, "highest_NQR_line_MHz": 64.6}, "Cl1": {"Vzz_1e21_V_per_m2": 23.0, "asymmetry": 0.02, "isotope": "35Cl", "quadrupole_coupling_size_MHz": 45.4, "highest_NQR_line_MHz": 22.7}, "Cl2": {"Vzz_1e21_V_per_m2": 25.7, "asymmetry": 0.05, "isotope": "35Cl", "quadrupole_coupling_size_MHz": 50.7, "highest_NQR_line_MHz": 25.3}, "Cl3": {"Vzz_1e21_V_per_m2": 25.4, "asymmetry": 0.05, "isotope": "35Cl", "quadrupole_coupling_size_MHz": 50.2, "highest_NQR_line_MHz": 25.1}}}, "ground_state": {"method": "r²SCAN+rVV10", "program": "dft", "energy_above_hull_meV_per_atom": 95, "magnetic_order": "none"}, "notes_on_the_results": {"notes": ["At As, Cl1, Cl2 and Cl3, a coarser mesh of k-points may change the gradient by up to a quarter, or by 0.04 × 10²¹ V/m² where it is small.", "The remaining notes are on the crystal's structure and ground state.", "The crystal's relaxation moved far from the starting structure."]}, "run_times": {"this_property": ["r²SCAN+rVV10 single point with electric field gradients (18 atoms, 375 k-points): 40 s on 16 vCPUs (Intel Xeon).", "r²SCAN+rVV10 single point with electric field gradients on a coarser k-mesh as a check (18 atoms, 200 k-points): 47 s on 4 vCPUs (Intel Xeon).", "Together these used 14 vCPU-minutes."]}}